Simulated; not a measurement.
{"formula": "CsAgAl2Br8", "space_group": "P-3", "property": "refractive index and optical absorption", "method": {"name": "r²SCAN+rVV10 by independent particles, moved to HSE06's gap, without excitons, local fields, phonons or spin–orbit coupling", "program": "dft", "known_error": "In our tests on 54 crystals with direct gaps over 1.2 eV, it missed the refractive index measured below the gap by 3% on average, while Abbe numbers were about a quarter too high, and absorption near the edge was often only half the measured."}, "notes": ["The onsets rest on HSE06's gap, which is too narrow in such halides, and leave out excitons, which lower a real edge and so take back part of that error. In our tests on five, that gap lay from 1.5 eV under the measured edge of absorption to 0.3 above it.", "The remaining notes are on the crystal's structure and ground state.", "r²SCAN+rVV10 puts Cu's and Ag's filled d levels too high, so such a compound's gap is typically 1 to 2 eV too narrow, and can close."], "structure": {"cell": {"a": 6.715, "c": 9.66}, "sites": [["Cs", "1a", 0, 0, 0], ["Ag", "1b", 0, 0, 0.5], ["Al", "2d", "1/3", "2/3", 0.2511], ["Br", "2d", "1/3", "2/3", 0.0123], ["Br", "6g", 0.0009, 0.3427, 0.3245]], "relaxed_in": "r²SCAN+rVV10", "starting_structure": "a calculated one from the Alexandria database"}, "values": {"refractive_index_at_long_wavelengths": 1.82, "electronic_permittivity": 3.3, "refractive_index_at_589_nm": 1.85, "birefringence_at_long_wavelengths": 0.007, "birefringence_at_589_nm": 0.007, "abbe_number": 35, "onset_of_direct_absorption_at_1_per_μm_eV": 5.29, "onset_above_band_gap_eV": 0.81, "onset_of_direct_absorption_at_10_per_μm_eV": 5.94, "direct_absorption_at_589_nm_per_μm": 0, "efficiency_of_an_ideal_solar_cell_0.5_μm_thick_by_direct_absorption_percent": 0.0}, "ground_state": {"method": "r²SCAN+rVV10", "program": "dft", "energy_above_hull_meV_per_atom": 0, "magnetic_order": "none"}, "notes_on_the_results": {"notes": ["Every transition is moved up by 0.80 eV, which makes the least direct gap 4.59 eV, as in HSE06. The band gap in HSE06 is 4.48 eV, and without phonons nothing is absorbed between the two.", "The transition across r²SCAN+rVV10's least direct gap, at Γ, is forbidden or nearly so: its Kane energy 2|p|²/m is under 0.01 eV. The first transition at that point whose mean Kane energy is 1 eV or more lies 0.87 eV higher.", "Direct absorption that is under 1 per μm, but can still matter in a thick piece, begins at the least direct gap of 4.59 eV.", "Some polarisation reaches 1 per μm at 5.28 eV, and at 5.45 eV all of them do, a spread of 0.18 eV. By axis, it is first reached at 5.28 eV across c and 5.45 eV along c.", "Up to 12 eV, the mean ε₂, smoothed by 0.1 eV, has peaks of 2.8 at 6.3 eV and 5.0 at 9.6 eV."]}, "run_times": {"this_property": ["HSE06 single point with band energies (12 atoms, 18 k-points, bands at 2 k-points): 17 s on 16 vCPUs (Intel Xeon).", "r²SCAN+rVV10 single point with independent-particle optics (12 atoms, 48 k-points, 111 bands, k·p interpolation between the k-points): 60 s on 4 vCPUs (Intel Xeon).", "r²SCAN+rVV10 single point with independent-particle optics (12 atoms, 48 k-points, 1 k-point for the optics, 32 empty bands): 29 s on 4 vCPUs (Intel Xeon).", "Together these used 10 vCPU-minutes."]}}